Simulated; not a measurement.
{"formula": "Nb2Rh2GaSb", "space_group": "I-42d", "property": "surface energy and band edges", "of": {"face": "(0 0 1)", "termination": "half a plane of Rh, with Nb2GaSb at 1.51 Å beneath it as cut"}, "method": {"name": "r²SCAN on a slab, with HSE06 for the band edges that are marked so", "program": "dft", "known_error": "In our tests on ten faces, ionisation energies were on average 0.4 eV off in HSE06 and 0.8 in r²SCAN, and up to 1.1 and 1.7 too low (MgO), and seven faces' affinities 0.3 and 0.4 eV off on average, and up to 0.9 and 1.2; the surface energy is untested."}, "notes": ["The band edges given are the crystal's own.", "The surface stress is rough: in our test on one face of a metal, it went from 0.8 to 1.9 N/m with the mesh and the thickness.", "The cut leaves half of one plane on each side, and a face that ends in a whole plane can have very different values.", "The slab is bare and stoichiometric. A learned potential (PET-OMat) chose its cut and starting positions, from which r²SCAN relaxed it, with its middle held. A reconstruction may have been missed.", "The values leave out spin–orbit coupling.", "The remaining notes are on the crystal's structure and ground state.", "In an intermetallic compound, boride, carbide or silicide of a transition metal, the gap in r²SCAN can be too wide as well as too narrow."], "caution": "Some of these results are doubtful; see the notes after them.", "values": {"surface_energy_J_per_m2": 2.29, "ionisation_energy_eV": 4.37, "electron_affinity_eV": 3.86, "ionisation_energy_hse06_eV": 4.5, "electron_affinity_hse06_eV": 3.6, "work_function_eV": 3.96, "gap_at_face_eV": 0.0, "tensile_surface_stress_averaged_over_directions_N_per_m": 2.6, "outer_atoms_move_out_from_slab_middle_A": {"Rh": -0.28}}, "structure": {"cell": {"a": 6.069, "c": 12.111}, "sites": [["Nb", "8c", 0, 0, 0.2441], ["Rh", "8d", 0.2461, 0.25, 0.125], ["Ga", "4a", 0, 0, 0], ["Sb", "4b", 0, 0, 0.5]], "relaxed_in": "r²SCAN", "starting_structure": "a calculated one from the Open Quantum Materials Database", "slab": {"atoms": 36, "thickness_A": 18.2, "surface_cell": {"a": 6.07, "b": 6.07, "gamma": 90.0}}}, "ground_state": {"method": "r²SCAN", "program": "dft", "energy_above_hull_meV_per_atom": 3, "magnetic_order": "none"}, "notes_on_the_results": {"notes": ["The face has states of its own at the Fermi level. Moments or a larger reconstruction could open a gap and lower the energy.", "The band edges in HSE06 rest on its gap for the crystal, of 0.90 eV. In our tests on eight semiconductors of Ru or Ir, HSE06's gaps were 0.3 eV wider than measured on average, and r²SCAN's were the nearer in six.", "HSE06 was run on a mesh that is coarse for a slab with no gap, so its band edges are less sure.", "The cut breaks 10.9 Nb–Rh (2.57 to 2.68 Å), 5.4 Nb–Ga (2.96 Å), 5.4 Nb–Sb (3.10 Å), 5.4 Rh–Ga (2.61 Å) and 5.4 Rh–Sb (2.64 Å) bonds per nm², for the two new faces together.", "Another cut of this face gives 2.21 J/m², as the mean of its two sides."]}, "run_times": {"this_property": ["The learned potential PET-OMat, first guess at the structure, which DFT may not use (12 atoms): 11 s on 4 vCPUs (AMD EPYC).", "The learned potential PET-OMat, screening and relaxations of candidate slabs, 4 runs (at most 128 atoms): from 30 s (1 face) to 3.9 min (13 faces) on 16 vCPUs, summing to 6.2 min.", "r²SCAN relaxation in a fixed cell, 18 runs (cell with vacuum): from 22 s (24 atoms, 16 k-points, 7 steps) to 5.6 min (72 atoms, 20 k-points, 6 steps) on 16 vCPUs, summing to 25 min.", "r²SCAN single point, 28 runs: from 12 s (24 atoms, 12 k-points, cell with vacuum) to 5.7 min (72 atoms, 36 k-points, cell with vacuum) on 16 vCPUs, summing to 41 min.", "r²SCAN single point, 4 runs: from 31 s (24 atoms, 16 k-points, cell with vacuum) to 43 s (12 atoms, 140 k-points) on 4 vCPUs, summing to 2.4 min.", "r²SCAN single point with band energies, 2 runs (cell with vacuum): 3.7 min (72 atoms, 36 k-points, bands at 14 k-points) and 4.5 min (60 atoms, 64 k-points, bands at 20 k-points) on 16 vCPUs (AMD EPYC).", "r²SCAN single point with band energies (12 atoms, 75 k-points, bands at 1 k-point): 9 s on 4 vCPUs (AMD EPYC).", "HSE06 single point with band energies (12 atoms, 75 k-points, bands at 3 k-points): 47 s on 16 vCPUs (AMD EPYC).", "HSE06 single point, 6 runs (cell with vacuum): from 1.7 min (24 atoms, 12 k-points) to 9.4 min (48 atoms, 8 k-points) on 16 vCPUs, summing to 22 min.", "Together these used 28 vCPU-hours.", "These runs were for 6 cuts of its faces together."]}}